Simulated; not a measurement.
{"formula": "CaCuAgGe2", "space_group": "I-4m2", "property": "optical response and colour of a metal", "method": {"name": "r²SCAN", "program": "dft", "known_error": "In our tests on 21 metals, its reflectance near 633 nm missed the measured one by 4 percentage points in the median, but by 19 to 28 in copper, TiN and AuAl₂, and in an earlier test by 38 in VN."}, "notes": ["The spectrum is that of independent particles, without local fields or spin–orbit coupling. The free electrons' damping isn't calculated, but taken as 0.1 eV. The transitions between bands are smeared by 0.1 eV, and their lifetimes, which would smooth peaks and dips, are left out.", "A reflectance is a flat surface's at normal incidence, and the colour is that of its mirror reflection in daylight. They and ε are means over polarisations. The film is free-standing and has that mean ε, and the sunlight is AM1.5G. The sphere is far smaller than the wavelength, and a value for a range is a mean over photon energy. The dip is the lowest clear local minimum from 390 to 750 nm, and its place is only rough.", "r²SCAN puts the filled d bands of Cu and Ag too high, so any transitions from them begin too low, in a true metal by some tenths of an eV.", "The lowest plasmon is taken as the first energy at which ε₁ rises through zero with an ε₂ under 2, or under 5 if that zero is sharp. The strongest peak of energy loss can lie far higher. Over 8 eV ε₁ often grazes zero, so the plasmon can be many eV wide, and another zero could have counted. Its energy hasn't been tested against measurement."], "structure": {"cell": {"a": 4.228, "c": 10.549}, "sites": [["Ca", "2a", 0, 0, 0], ["Cu", "2c", 0, 0.5, 0.25], ["Ag", "2d", 0, 0.5, 0.75], ["Ge", "4e", 0, 0, 0.3848]], "relaxed_in": "r²SCAN", "starting_structure": "a calculated one from the Open Quantum Materials Database"}, "values": {"unscreened_plasma_energy_of_free_electrons_eV": 5.55, "least_unscreened_plasma_energy_over_polarisations_eV": 5.14, "polarisation_of_plasmon_and_onset": "along c", "lowest_plasmon_eV": 13.7, "interband_onset_eV": null, "reflectance_percent": {"450 nm": 43, "550 nm": 40, "633 nm": 35, "650 nm": 35}, "permittivity_at_633_nm": {"ε1": 1.9, "ε2": 8.9}, "dip_in_reflectance": {"wavelength_nm": 650, "reflectance_percent": 35}, "interband_ε2": {"0.5 eV": 28, "0.75 eV": 22, "1 eV": 18, "1.25 eV": 11, "1.5 eV": 9.6, "2 eV": 9.1, "3 eV": 13, "5 eV": 7.0}, "colour_CIELAB": {"L*": 69, "a*": -1, "b*": -4, "C*": 4}, "sunlight_absorbed_by_an_opaque_piece_percent": 45, "daylight_through_a_10_nm_film_percent": 40, "width_of_hyperbolic_range_eV": 0.0, "absorption_of_a_small_sphere_in_water_um2_per_um3": {"400 to 700 nm": 16, "700 to 1350 nm": 11}, "mean_interband_ε2_from_800_to_2500_nm": 17}, "ground_state": {"method": "r²SCAN", "program": "dft", "energy_above_hull_meV_per_atom": 45, "magnetic_order": "none"}, "notes_on_the_results": {"notes": ["The free electrons' plasma energy is 5.55 eV (5.1 across c and 6.3 along c). The plasmon is given for light polarised along c, where the crystal conducts best. With the transitions between bands, the lowest plasmon lies at 13.70 eV, where that polarisation's ε₁ rises through zero and ε₂, with the free electrons' part, is 0.69.", "Up to 8 eV, the mean ε₂ of the transitions between bands has local peaks of 28 at 0.5 eV, 14 at 3.0 eV and 12 at 4.1 eV. For light polarised along c, the ε₂ of the transitions between bands is already over 1 at 0.3 eV, the lowest energy that is looked at, so no onset is given. A clear window, in which it stays under 1 just above the plasmon, is looked for only where the plasmon lies under 5 eV.", "At 633 nm, by axis, ε is 3.6 + 6.0i across c and −1.3 + 15i along c. Depending on the polarisation, it reflects 27% across c and 50% along c, a contrast of 24 points by the unrounded values.", "Between 0.5 and 5 eV, a small sphere of it in water absorbs with its most prominent peak at 1.74 eV, where its cross-section for each volume is 20 μm² per μm³ and ε is −0.15 + 6.3i for the polarisation that absorbs most. By 5 eV that cross-section has risen further, to 72. The sphere's plasmon needs ε₁ near −3.5 and a small ε₂.", "From 1.75 eV to 4.14 eV, ε₁ is negative for one polarisation and positive for another. But to count as hyperbolic it has to be larger in size than ε₂ in both, and no such range is 0.05 eV wide. Within that stretch it comes nearest at 2.80 eV, where ε is 9.1 + 10i across c and −5.5 + 11i along c."]}, "run_times": {"this_property": ["r²SCAN single point with independent-particle optics (5 atoms, 600 k-points, 72 bands, k·p interpolation between the k-points): 55 s on 4 vCPUs (AMD EPYC)."]}}